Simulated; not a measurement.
{"formula": "Ag5IO6", "space_group": "R-3c", "property": "relaxed structure and ground state", "method": {"name": "vdW-DF3-opt2", "program": "VASP 6.6.1", "in_general": "The crystal is relaxed with density functional theory in VASP, a plane-wave PAW code, using vdW-DF3-opt2, a nonlocal van der Waals functional, with spin. DFT starts from a learned potential's guess (PET-MAD or PET-OMat) where that lies near the starting structure, and from the starting structure too where the guess goes far. A few collinear magnetic orders are tried wherever a moment survives, and the relaxation keeps the starting symmetry unless such an order lowers it. All this is at 0 K, for perfectly ordered crystals, without zero-point energy, spin–orbit coupling or a Hubbard U. VASP gives the energies, forces and stresses, and our own optimiser moves the atoms and the cell, with the stress corrected for the finite cutoff."}, "structure": {"cell": {"a": 5.894, "c": 32.731}, "sites": [["Ag", "12c", 0, 0, 0.1474], ["Ag", "18e", 0.2959, 0, 0.25], ["I", "6b", 0, 0, 0], ["O", "36f", 0.0583, 0.2949, 0.4664]], "relaxed_in": "vdW-DF3-opt2", "starting_structure": "a measured one from the Crystallography Open Database", "before_relaxation": {"space_group": "R-3c", "cell": {"a": 5.937, "c": 32.147}, "sites": [["Ag", "12c", 0, 0, 0.1555], ["Ag", "18e", 0.3046, 0, 0.25], ["I", "6b", 0, 0, 0], ["O", "36f", 0.033, 0.2779, 0.4659]]}}, "values": {"volume_Å3_per_atom": 13.68, "density_g_per_cm3": 7.71, "formation_energy_eV_per_atom": -0.267, "band_gap_eV": 0.08, "least_direct_gap_eV": 0.11, "magnetic_order": "none"}, "measured": ["Measured at an unlisted temperature: a = 5.937 Å and c = 32.147 Å (Kovalevskiy and Jansen, Zeitschrift für anorganische und allgemeine Chemie, 2006; COD 1509923). The relaxed volume is 0.3% larger. In the measured cell, the relaxed fractional coordinates put every atom within 0.26 Å of its measured place."], "notes_on_the_results": {"notes": ["Relaxed Ag₅IO₆: space group R-3c, 24 atoms in the primitive cell, 13.68 Å³ per atom, 7.71 g/cm³", "Neighbours: Ag1 has 6 O (3 at 2.47 and 3 at 2.62 Å) and 3 Ag at 2.96 Å. Ag2 has 6 O (2 at 2.18, 2 at 2.78 and 2 at 2.82 Å, the nearest two 161° apart) and 4 Ag (2 at 2.96 and 2 at 3.02 Å). I has 6 O at 1.94 Å [IO₆ octahedron]. O has 1 I at 1.94 Å and 5 Ag (1 at 2.18 and 4 at 2.47 to 2.82 Å).", "DFT ends in this structure both from the starting structure and from a learned potential's guess.", "Formation energy: −0.267 eV per atom, from fcc Ag (space group Fm-3m), solid I₂ (space group Cmce) and O₂ molecules.", "Magnetism: no moments. No lower state came from starting with parallel or opposed spins.", "Band gap (vdW-DF3-opt2): 0.08 eV, indirect, from a point near k = (0, 0.39, 0.25) to Γ. The least direct gap is 0.11 eV, at Γ. Here k is in the reciprocal axes of the conventional cell."]}, "run_times": {"this_calculation": ["VASP, vdW-DF3-opt2 single point, 11 runs: from 60 s (24 atoms, 50 k-points, light settings) to 7.6 min (48 atoms, 25 k-points, spin-polarised, light settings) on 32 vCPUs, summing to 27 min.", "The learned potential PET-OMat, finite-difference Hessian to precondition DFT's relaxation, 2 runs (24 atoms): 8 to 9 s each on 4 vCPUs (Intel Xeon).", "VASP, vdW-DF3-opt2 relaxation, 2 runs (24 atoms): 9.5 min (64 k-points, 5 steps) and 11 min (32 k-points, 7 steps) on 32 vCPUs.", "VASP, vdW-DF3-opt2 single point with band energies (24 atoms, 196 k-points, bands at 97 k-points): 7.5 min on 32 vCPUs (AMD EPYC).", "Together these used 30 vCPU-hours."]}}